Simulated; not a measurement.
{"series": "the reactions of one N vacancy (at N274, a vacancy of N) in a stack of Si₃N₄ on the polar faces of GaN, by the reagent", "what_changes": "the reagent", "about": "These values are gathered from the members' own records, and the series may have further members that aren't given here. A pair of members is compared in the methods that have both. The methods disagree on it if two put it in opposite orders, each by more than any stated margin, and it's otherwise too close to tell if one is within that margin. Signs are counted likewise. A percentage is null where the mean size is within the margin. Agreement between methods doesn't show that they're right.", "quantities": [{"quantity": "the barrier from the start, in eV", "methods_and_checks": ["Plane-wave PAW DFT, with waves that fade out about a cutoff of 510 eV and end at 561, the one k-point (¼, ¼, ¼) and 0.01 eV of Gaussian smearing. A learned potential proposed each route, and r²SCAN and HSE06 each relaxed its ends and its elastic band, unless a member's note says otherwise. The other hybrids are single points on HSE06's path, and the other functionals on r²SCAN's. Each member has its own lowest route, so the partner atoms can differ, as well as what the series changes. A route has a start and an end. Each is this route's own local minimum, with the reactants or the products side by side, and their lowest form can lie well under it. Against 10 measured activation energies of H₂'s reaction with dangling bonds and of the H's loss, with zero-point terms, HSE06 was 0.35 eV off on average (16% of their size). That missed our marks, but beat predicting no change between like cases. The others' mean misses were: HISS 0.36 eV (17%), r²SCAN 0.39 eV (18%). At the Si and Ge of a channel, its barriers counted from H₂ in the gas were on average 0.33 eV too low (21%), and its energies to free an H atom 0.48 eV too high (18%). Some of the measured barriers count from H₂ dissolved in the oxide, which could move that first error by 0.1 eV (6%) either way. Those are all in Si, SiGe, SiC or SiO₂, and no other material's, passivant's or step's energy was checked."], "members": [{"member": "H that leaves", "note": "The step is H in the N vacancy → the vacancy + H on a nearby anion, in a cell of charge +2.", "HSE06": 1.08, "HISS": 1.38, "r²SCAN": 1.03}, {"member": "H₂", "note": "The step is the N vacancy + H₂ → 2 H on its cations, in a cell of charge +1. In HSE06 and r²SCAN the step between the relaxed ends differs from its name, as N7–Si188 also breaks and Si187–Si192 also breaks. In r²SCAN another route's start, with the reactants placed otherwise, lies 0.24 eV under this one's, so the barrier from there is that much higher.", "HSE06": 0.81, "HISS": 0.8, "r²SCAN": 0.69}], "agreement": {"margin": 0.05, "all methods": {"on_each_member's_sign": {"agree": 2, "disagree": 0}, "on_each_pair's_order": {"agree": 1, "disagree": 0}}, "HISS against HSE06": {"on_each_member's_sign": {"agree": 2, "disagree": 0}, "on_each_pair's_order": {"agree": 1, "disagree": 0}, "mean_difference": 0.145, "mean_absolute_difference_as_percent_of_the_mean_size": 16.4, "mean_absolute_difference_in_changes_between_members_as_percent_of_their_mean_size": 114.8}, "r²SCAN against HSE06": {"on_each_member's_sign": {"agree": 2, "disagree": 0}, "on_each_pair's_order": {"agree": 1, "disagree": 0}, "mean_difference": -0.085, "mean_absolute_difference_as_percent_of_the_mean_size": 9.0, "mean_absolute_difference_in_changes_between_members_as_percent_of_their_mean_size": 25.9}}}, {"quantity": "the reverse barrier, in eV", "methods_and_checks": ["Plane-wave PAW DFT, with waves that fade out about a cutoff of 510 eV and end at 561, the one k-point (¼, ¼, ¼) and 0.01 eV of Gaussian smearing. A learned potential proposed each route, and r²SCAN and HSE06 each relaxed its ends and its elastic band, unless a member's note says otherwise. The other hybrids are single points on HSE06's path, and the other functionals on r²SCAN's. Each member has its own lowest route, so the partner atoms can differ, as well as what the series changes. A route has a start and an end. Each is this route's own local minimum, with the reactants or the products side by side, and their lowest form can lie well under it. Against 10 measured activation energies of H₂'s reaction with dangling bonds and of the H's loss, with zero-point terms, HSE06 was 0.35 eV off on average (16% of their size). That missed our marks, but beat predicting no change between like cases. The others' mean misses were: HISS 0.36 eV (17%), r²SCAN 0.39 eV (18%). At the Si and Ge of a channel, its barriers counted from H₂ in the gas were on average 0.33 eV too low (21%), and its energies to free an H atom 0.48 eV too high (18%). Some of the measured barriers count from H₂ dissolved in the oxide, which could move that first error by 0.1 eV (6%) either way. Those are all in Si, SiGe, SiC or SiO₂, and no other material's, passivant's or step's energy was checked."], "members": [{"member": "H that leaves", "note": "The step is H in the N vacancy → the vacancy + H on a nearby anion, in a cell of charge +2.", "HSE06": 2.59, "HISS": 2.88, "r²SCAN": 2.4}, {"member": "H₂", "note": "The step is the N vacancy + H₂ → 2 H on its cations, in a cell of charge +1. In HSE06 and r²SCAN the step between the relaxed ends differs from its name, as N7–Si188 also breaks and Si187–Si192 also breaks. In r²SCAN another route's start, with the reactants placed otherwise, lies 0.24 eV under this one's, so the barrier from there is that much higher.", "HSE06": 1.17, "HISS": 1.38, "r²SCAN": 1.14}], "agreement": {"margin": 0.05, "all methods": {"on_each_member's_sign": {"agree": 2, "disagree": 0}, "on_each_pair's_order": {"agree": 1, "disagree": 0}}, "HISS against HSE06": {"on_each_member's_sign": {"agree": 2, "disagree": 0}, "on_each_pair's_order": {"agree": 1, "disagree": 0}, "mean_difference": 0.25, "mean_absolute_difference_as_percent_of_the_mean_size": 13.3, "mean_absolute_difference_in_changes_between_members_as_percent_of_their_mean_size": 5.6}, "r²SCAN against HSE06": {"on_each_member's_sign": {"agree": 2, "disagree": 0}, "on_each_pair's_order": {"agree": 1, "disagree": 0}, "mean_difference": -0.11, "mean_absolute_difference_as_percent_of_the_mean_size": 5.9, "mean_absolute_difference_in_changes_between_members_as_percent_of_their_mean_size": 11.3}}}, {"quantity": "the reaction energy, in eV", "methods_and_checks": ["Plane-wave PAW DFT, with waves that fade out about a cutoff of 510 eV and end at 561, the one k-point (¼, ¼, ¼) and 0.01 eV of Gaussian smearing. A learned potential proposed each route, and r²SCAN and HSE06 each relaxed its ends and its elastic band, unless a member's note says otherwise. The other hybrids are single points on HSE06's path, and the other functionals on r²SCAN's. Each member has its own lowest route, so the partner atoms can differ, as well as what the series changes. A route has a start and an end. Each is this route's own local minimum, with the reactants or the products side by side, and their lowest form can lie well under it. Against 10 measured activation energies of H₂'s reaction with dangling bonds and of the H's loss, with zero-point terms, HSE06 was 0.35 eV off on average (16% of their size). That missed our marks, but beat predicting no change between like cases. The others' mean misses were: HISS 0.36 eV (17%), r²SCAN 0.39 eV (18%). At the Si and Ge of a channel, its barriers counted from H₂ in the gas were on average 0.33 eV too low (21%), and its energies to free an H atom 0.48 eV too high (18%). Some of the measured barriers count from H₂ dissolved in the oxide, which could move that first error by 0.1 eV (6%) either way. Those are all in Si, SiGe, SiC or SiO₂, and no other material's, passivant's or step's energy was checked."], "members": [{"member": "H that leaves", "note": "The step is H in the N vacancy → the vacancy + H on a nearby anion, in a cell of charge +2.", "HSE06": -1.52, "HISS": -1.5, "r²SCAN": -1.38}, {"member": "H₂", "note": "The step is the N vacancy + H₂ → 2 H on its cations, in a cell of charge +1. In HSE06 and r²SCAN the step between the relaxed ends differs from its name, as N7–Si188 also breaks and Si187–Si192 also breaks. In r²SCAN another route's start, with the reactants placed otherwise, lies 0.24 eV under this one's, so the barrier from there is that much higher.", "HSE06": -0.36, "HISS": -0.58, "r²SCAN": -0.45}], "agreement": {"margin": 0.05, "all methods": {"on_each_member's_sign": {"agree": 2, "disagree": 0}, "on_each_pair's_order": {"agree": 1, "disagree": 0}}, "HISS against HSE06": {"on_each_member's_sign": {"agree": 2, "disagree": 0}, "on_each_pair's_order": {"agree": 1, "disagree": 0}, "mean_difference": -0.1, "mean_absolute_difference_as_percent_of_the_mean_size": 12.8, "mean_absolute_difference_in_changes_between_members_as_percent_of_their_mean_size": 20.7}, "r²SCAN against HSE06": {"on_each_member's_sign": {"agree": 2, "disagree": 0}, "on_each_pair's_order": {"agree": 1, "disagree": 0}, "mean_difference": 0.025, "mean_absolute_difference_as_percent_of_the_mean_size": 12.2, "mean_absolute_difference_in_changes_between_members_as_percent_of_their_mean_size": 19.8}}}]}